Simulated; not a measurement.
{"formula": "CoNi2AgN", "space_group": "P4/mmm", "property": "optical response and colour of a metal", "method": {"name": "r²SCAN", "program": "dft", "known_error": "In our tests on 21 metals, its reflectance near 633 nm missed the measured one by 4 percentage points in the median, but by 19 to 28 in copper, TiN and AuAl₂, and in an earlier test by 38 in VN."}, "notes": ["The spectrum is that of independent particles, without local fields or spin–orbit coupling. The free electrons' damping isn't calculated, but taken as 0.1 eV. The transitions between bands are smeared by 0.1 eV, and their lifetimes, which would smooth peaks and dips, are left out.", "A reflectance is a flat surface's at normal incidence, and the colour is that of its mirror reflection in daylight. They and ε are means over polarisations. The film is free-standing and has that mean ε, and the sunlight is AM1.5G. The sphere is far smaller than the wavelength, and a value for a range is a mean over photon energy. The dip is the lowest clear local minimum from 390 to 750 nm, and its place is only rough.", "r²SCAN puts the filled d bands of Ag too high, so any transitions from them begin too low, in a true metal by some tenths of an eV. These are the figures of the magnetic order that is given, and can change much with that order. The plasma energy and colour can be far off if the moments are false.", "The lowest plasmon is taken as the first energy at which ε₁ rises through zero with an ε₂ under 2, or under 5 if that zero is sharp. The strongest peak of energy loss can lie far higher. Over 8 eV ε₁ often grazes zero, so the plasmon can be many eV wide, and another zero could have counted. Its energy hasn't been tested against measurement.", "The remaining notes are on the crystal's structure and ground state.", "r²SCAN can give a metal moments that are too large, or that the real one lacks, and can choose the wrong order."], "structure": {"cell": {"a": 3.839, "c": 3.757}, "sites": [["Co", "1a", 0, 0, 0], ["Ni", "2e", 0, 0.5, 0.5], ["Ag", "1c", 0.5, 0.5, 0], ["N", "1b", 0, 0, 0.5]], "relaxed_in": "r²SCAN", "starting_structure": "a calculated one from the Alexandria database"}, "values": {"unscreened_plasma_energy_of_free_electrons_eV": 3.25, "least_unscreened_plasma_energy_over_polarisations_eV": 2.77, "polarisation_of_plasmon_and_onset": "across c", "lowest_plasmon_eV": 14.53, "interband_onset_eV": null, "reflectance_percent": {"450 nm": 40, "550 nm": 43, "633 nm": 49, "650 nm": 50}, "permittivity_at_633_nm": {"ε1": -0.28, "ε2": 15}, "dip_in_reflectance": {"wavelength_nm": 500, "reflectance_percent": 38}, "interband_ε2": {"0.5 eV": 48, "0.75 eV": 28, "1 eV": 28, "1.25 eV": 23, "1.5 eV": 16, "2 eV": 14, "3 eV": 13, "5 eV": 9.1}, "plasmonic_quality_−ε1/ε2_at_633_nm": 0.02, "colour_CIELAB": {"L*": 72, "a*": 5, "b*": 3, "C*": 6}, "sunlight_absorbed_by_an_opaque_piece_percent": 49, "daylight_through_a_10_nm_film_percent": 36, "width_of_hyperbolic_range_eV": 0.0, "absorption_of_a_small_sphere_in_water_um2_per_um3": {"400 to 700 nm": 17, "700 to 1350 nm": 6.9}, "mean_interband_ε2_from_800_to_2500_nm": 27}, "ground_state": {"method": "r²SCAN", "program": "dft", "energy_above_hull_meV_per_atom": 61, "magnetic_order": "ferromagnetic"}, "notes_on_the_results": {"notes": ["The free electrons' plasma energy is 3.25 eV (3.5 across c and 2.8 along c). The plasmon is given for light polarised across c, where the crystal conducts best. That polarisation's ε₁ first rises through zero at 1.00 eV, but with an ε₂ of 25 that is too damped to count as a plasmon. The lowest zero that is sharp, or has little loss, is the plasmon at 14.53 eV.", "For light polarised across c, the ε₂ of the transitions between bands is already over 1 at 0.3 eV, the lowest energy that is looked at, so no onset is given. A clear window, in which it stays under 1 just above the plasmon, is looked for only where the plasmon lies under 5 eV.", "At 633 nm, by axis, ε is −0.97 + 16i across c and 1.1 + 12i along c. Depending on the polarisation, it reflects 51% across c and 44% along c, a contrast of 7 points.", "The absorption of a small sphere of it in water has no strong, clear peak between 0.5 and 5 eV, but rises to 50 μm² per μm³ by 5 eV. The sphere's plasmon needs ε₁ near −3.5 and a small ε₂.", "From 0.46 eV to 0.99 eV, ε₁ is negative for one polarisation and positive for another, and that is the widest of several such stretches. But to count as hyperbolic it has to be larger in size than ε₂ in both, and no such range is 0.05 eV wide. Within that stretch it comes nearest at 0.75 eV, where ε is −13 + 26i across c and 12 + 37i along c."]}, "run_times": {"this_property": ["r²SCAN single point with independent-particle optics (5 atoms, 1,568 k-points, 392-point k-mesh for the optics, 75 bands, k·p interpolation between the k-points, spin-polarised): 77 s on 4 vCPUs (AMD EPYC)."]}}